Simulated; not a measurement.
{"title": "On amorphous AlOF, Zn(C₂H₅)₂ hands one C₂H₅ to one Al atom, and leaves with one of the surface's halogen atoms", "sort": "barrier of a ligand exchange", "process": "A model of a step in thermal atomic layer etching. Materials and reagents are varied systematically, so this pair needn't be a known or workable etch.", "equation": "F* + Zn(C₂H₅)₂ → C₂H₅* + ZnF(C₂H₅)", "notation": "A star marks what is bound to the surface. Each gas is the one written molecule, though some would condense or form dimers, as those of Al and Ga do strongly.", "surface": "amorphous AlOF. The reacting atom is one of the top Al atoms, chosen for its bonds to F. It starts with 4 F and 2 O as neighbours, of which 1 F is terminal. Only paths that hand the ligand to that atom were searched. A deeper search found a form 0.21 eV lower in r²SCAN+rVV10, from which no path was sought.", "series": [{"series": "On fluorides and fluorinated surfaces, Zn(C₂H₅)₂ hands one C₂H₅ to a metal atom, and leaves with one of the surface's halogen atoms", "what_changes": "the surface", "here": "amorphous AlOF"}], "method": {"slab": "The slab is the lowest of 16 melts that were quenched within about 25 ps by the learned potential PET-MAD with D3(BJ). Both its sides were relaxed in r²SCAN+rVV10 before its lowest atoms were held. For this record DFT relaxed all but the 50 held atoms of the slab's 108 (Al₃₆O₃₆F₃₆), in a periodic cell of 11.80 by 11.80 Å at 90° (1.39 nm²) that is 25 Å high.", "dft": "Plane-wave PAW DFT, with a cutoff of 570 eV (around which the plane waves fade out), the Γ point alone, Gaussian smearing of 0.02 eV and a dipole correction. Each gas is one molecule in a box, at the same cutoff. Structures were converged on r²SCAN+rVV10's own forces, to 0.03 eV/Å unless a doubt says otherwise, by our optimiser, in which a learned potential only chooses the next point. Each energy is then a single point with a search for lower electronic states, magnetic ones included. The values in HSE06-D3(BJ), rev-vdW-DF2, RPBE and ωB97M-V are such single points on r²SCAN+rVV10's structures, and not those methods' own minima or saddles. RPBE has no dispersion term, so can put a state that dispersion binds, as it does a large adsorbed molecule, far too high.", "search": "Paths were searched with the potential PET-MAD (PET-MAD-S 1.6, learned from r²SCAN without spin), with D3(BJ) added. From 30 choices of reacting atoms it relaxed 221 poses with the bonds half made, tried to climb from 44 of them to saddles, and drove the bonds from 20 other starts, and found 15 paths, repeats included. The choices were of these sorts: Zn goes to a terminal F of the same Al atom; Zn goes to a bridging F of the same Al atom; Zn goes to a terminal F that isn't bonded to that Al atom; Zn goes to a bridging F that isn't bonded to that Al atom. 2 of the lowest paths were then tried in DFT. The record gives one that runs downhill from the gas if there is one, and otherwise the lowest, preferring those without side reactions. Each saddle has a negative curvature in DFT, and was followed down on both sides. A lower path, or another reaction altogether, may exist. Any barrier between the gas and the path's start wasn't searched for in DFT. Where a path's products lie above its saddle, it was ranked mostly by their energy in the potential. The potential also searched for deeper bound states, from about 30 starts in which the ligand had already passed. In r²SCAN+rVV10, none had a rise to the products over 0.1 eV above the path's largest. DFT relaxed the adsorbed complex from a given start, which was adapted from a like gas's structure on this face.", "zero_point_terms": "They are harmonic, from the vibrations of 17 atoms at and around the reacting bonds, with all the others held. None is given for a value whose free molecule isn't wholly among those atoms.", "warnings": "The optimiser's points go through the program's interface for dynamics, which can warn of a trajectory's energy whenever the search jumps to an unrelated structure. A real change of electronic state at a given structure shows against its single point, and is then listed as a doubt."}, "known_errors": ["This sort missed our check against the temperatures at which chlorosilanes begin to exchange Cl for F on fluoride powders, which tests only an order. Over 14 cases, the path's highest point over the free reagent in r²SCAN+rVV10 put 16 of 22 like pairs (73%) in the measured order, where the mark was 75% and chance gives 50%. No other reagent or sort of surface was tested. Si(CH₃)₄, which doesn't react, lay above SiCl₄ on 5 of the 5 fluorides that have both values, where the mark was 5 of 6. No single step's measured barrier was found.", "A search with twice the effort and another seed led DFT to a highest saddle or a product over 0.1 eV lower in 8 of 28 repeated cases (by up to 1.19 eV), and to another sort of outcome in 3. On bare oxides alone, it found a lower one in 4 of 7. A finer k-mesh changed 14 cases' energies by 0.003 eV on average (0.4% of their mean size), and by at most 0.01.", "Molecules and crystals passed our check of the changes between like cases, against measured or tabulated enthalpies, which include the vibrations that these energies lack. r²SCAN+rVV10's mean errors, with their shares of the enthalpies' mean size, were 0.17 eV (5%) for 19 sublimations of halides, 0.10 eV (9%) for 13 gaseous dimers and adducts, 0.31 eV (33%) for 9 gas reactions that each exchange two to four F for Cl (half of it from InF₃ alone) and 0.33 eV (35%) for 4 reactions that form gaseous acetylacetonates. In the first two groups its values mostly lie above the enthalpies. On r²SCAN+rVV10's structures the four shares were 4, 8, 50 and 52% in HSE06-D3(BJ); 11, 10, 39 and 46% in rev-vdW-DF2; 43, 42, 41 and 53% in RPBE; 4, 5, 35 and 24% in ωB97M-V.", "Energies are electronic ones, extrapolated to no smearing, with no zero-point, thermal or entropy terms and no spin–orbit coupling. They hold for this slab and coverage, and the slab's size wasn't varied for this case."], "doubts": ["An amorphous surface has many unlike sites, and this is one site of one small model.", "Some of these results are doubtful; see the notes after them."], "reacting_bonds": {"site_and_mechanism": "Zn goes to a bridging F of the same Al atom", "bonds_to_form": ["C110–Al1", "Zn109–F38"], "bonds_to_break": ["Zn109–C110"], "bonds_free_to_break_or_stay": ["F38–Al1", "F38–Al31"]}, "outcome": "One saddle was found on the path. The step's largest rise is from the adsorbed complex to the products apart.", "values": [{"quantity": "barrier", "definition": "The energy of the saddle less that of the adsorbed complex. The path itself starts 0.69 eV above the latter, and no barrier between those two was calculated.", "eV": {"HSE06-D3(BJ)": 1.31, "rev-vdW-DF2": 1.54, "RPBE": 2.23}, "zero_point_term_to_add_eV": {"r²SCAN+rVV10": -0.01}}, {"quantity": "saddle's energy from the gas", "definition": "The energy of the saddle less that of the reactants apart. It's negative where the saddle lies below the gas's level.", "eV": {"r²SCAN+rVV10": 0.09, "HSE06-D3(BJ)": 0.13, "rev-vdW-DF2": 0.54, "RPBE": 1.89, "ωB97M-V": 0.13}, "agreement": "The slab's 4 methods with dispersion agree on the sign, and span 0.45 eV. RPBE, without dispersion, has the same sign as r²SCAN+rVV10."}, {"quantity": "reverse barrier", "definition": "The energy of the saddle less that of the path's end.", "eV": {"r²SCAN+rVV10": 0.22, "HSE06-D3(BJ)": 0.26, "rev-vdW-DF2": 0.25, "RPBE": 0.27, "ωB97M-V": 0.24}, "agreement": "The slab's 4 methods with dispersion span 0.04 eV, or 18% of r²SCAN+rVV10's value.", "zero_point_term_to_add_eV": {"r²SCAN+rVV10": -0.03}}, {"quantity": "largest rise", "definition": "Each method's own largest rise from one state to a later one, between the reactants and the products, among the states that it calculated. In r²SCAN+rVV10 it's from the adsorbed complex to the products apart.", "eV": {"r²SCAN+rVV10": 2.39, "HSE06-D3(BJ)": 2.3, "rev-vdW-DF2": 2.11, "RPBE": 2.23, "ωB97M-V": 2.28}, "agreement": "The slab's 4 methods with dispersion span 0.28 eV, or 12% of r²SCAN+rVV10's value."}, {"quantity": "adsorption energy", "definition": "The energy of the adsorbed complex less that of the reactants apart. It's negative where the gas binds. That state is a chemically bound adduct, with Zn109–F71 formed. The whole face wasn't searched.", "eV": {"rev-vdW-DF2": -1.0, "RPBE": -0.34, "ωB97M-V": -1.14}}, {"quantity": "reaction energy", "definition": "The energy of the products apart less that of the reactants apart. It's negative where the step releases energy. The surface after was relaxed from this path's end, and may not be in its lowest form.", "eV": {"r²SCAN+rVV10": 1.21, "HSE06-D3(BJ)": 1.12, "rev-vdW-DF2": 1.1, "RPBE": 1.33, "ωB97M-V": 1.14}, "agreement": "The slab's 4 methods with dispersion agree on the sign, and span 0.11 eV, or 9% of r²SCAN+rVV10's value. RPBE, without dispersion, has the same sign as r²SCAN+rVV10."}, {"quantity": "reaction energy before anything leaves", "definition": "The energy of the path's end less that of the reactants apart.", "eV": {"r²SCAN+rVV10": -0.13, "HSE06-D3(BJ)": -0.13, "rev-vdW-DF2": 0.29, "RPBE": 1.62, "ωB97M-V": -0.11}, "agreement": "The slab's 4 methods with dispersion disagree on the sign, and span 0.42 eV, at least twice the size of r²SCAN+rVV10's value. RPBE, without dispersion, has the opposite sign to r²SCAN+rVV10."}, {"quantity": "desorption energy of what leaves", "definition": "The energy of the products apart less that of the path's end. It includes the surface's relaxation afterwards, and no barrier to it was searched for.", "eV": {"r²SCAN+rVV10": 1.34, "HSE06-D3(BJ)": 1.25, "rev-vdW-DF2": 0.81, "RPBE": -0.3, "ωB97M-V": 1.25}, "agreement": "The slab's 4 methods with dispersion agree on the sign, and span 0.53 eV, or 40% of r²SCAN+rVV10's value. RPBE, without dispersion, has the opposite sign to r²SCAN+rVV10."}, {"quantity": "reaction energy once the surface has settled", "definition": "The same equation's energy, with the surface after in the lowest form that a separate search found for the ligand on that atom. It was relaxed by DFT, at a cutoff of 570 eV throughout, and no path to it was calculated. This record's doubts don't cover that form. It counts from the lower form of the starting surface, and not from the path's own. Any moves count from a rebuilt surface, 0.21 eV below the prepared one in r²SCAN+rVV10, in which the Al atom has 4 F and 2 O as neighbours. An O and an F have also traded sites about 5 Å from that atom, which gives 0.05 eV of that gain.", "eV": {"r²SCAN+rVV10": 0.87, "rev-vdW-DF2": 0.78, "RPBE": 1.04, "HSE06-D3(BJ)": 0.77, "ωB97M-V": 0.8}, "agreement": "The slab's 4 methods with dispersion agree on the sign, and span 0.10 eV, or 11% of r²SCAN+rVV10's value. RPBE, without dispersion, has the same sign as r²SCAN+rVV10."}], "notes": ["Once the gas had left, the ligand moved to another atom, from Al1 to Al3.", "No rate is given, since the barrier or the vibrations that were calculated don't support one."], "states": {"about": "All of these are r²SCAN+rVV10's, unless a key names another method. An atom's number is its place in the cell, and a bonded neighbour is any atom within about 1.3 times the sum of the covalent radii, which at a saddle can be a mere contact. Energies count from the surface before the step, with any arriving gas far away. An imaginary wavenumber is from DFT's curvature along a direction that the optimiser's model gave, so its size is a lower limit. Stiff vibrations are the harmonic ones above 1300 cm⁻¹, of the atoms around the reacting bonds alone. A slab's gap and edges are those of the whole thin slab at its k-points, surface states and underside included, so they aren't the material's own. Where a molecule has no bound empty level, its LUMO is a state of its box. The dipole is the whole cell's, and is positive where its positive end is on top.", "in_order": [{"state": "the surface before the step", "is": "a minimum", "lengths_Å": {"F38–Al1": 1.98, "F38–Al31": 1.73}, "bonded_neighbours_Å": {"Al1": "F51 1.69, F59 1.93, F38 1.98, F57 2.08, O92 1.82, O83 1.91", "Al31": "F38 1.73, F42 1.76, O87 1.75, O98 1.75", "F38": "Al31 1.73, Al1 1.98"}, "bader_charges_e": {"Al1": 2.63, "Al31": 2.61, "F38": -0.9}, "gap_eV": {"r²SCAN+rVV10": 4.65, "HSE06-D3(BJ)": 5.74}, "band_edges_from_the_vacuum_eV": {"r²SCAN+rVV10": {"highest_filled": -7.95, "lowest_empty": -3.31}, "HSE06-D3(BJ)": {"highest_filled": -8.81, "lowest_empty": -3.07}}, "dipole_e_Å": -0.02}, {"state": "the arriving gas", "is": "a molecule of ZnC₄H₁₀", "lengths_Å": {"Zn109–C110": 1.93}, "stiff_vibrations_per_cm": [1446, 3006, 3038], "bonded_neighbours_Å": {"Zn109": "C110 1.93, C117 1.93", "C110": "H112 1.10, H113 1.10, C111 1.53, Zn109 1.93"}, "bader_charges_e": {"Zn109": 0.78, "C110": -0.31}, "homo_lumo_gap_eV": {"r²SCAN+rVV10": 5.2, "HSE06-D3(BJ)": 5.56}}, {"state": "the adsorbed complex", "is": "a minimum off the path, the lowest that was found with the gas whole, which may lie at another site", "lengths_Å": {"Zn109–C110": 2.24, "C110–Al35": 2.02, "Zn109–F71": 2.07}, "stiff_vibrations_per_cm": [1443, 2820, 2916], "bonded_neighbours_Å": {"Al35": "O104 1.82, O102 1.87, F37 1.83, F41 1.84, C110 2.02", "F71": "Al34 1.74, Zn109 2.07", "Zn109": "C117 1.93, C110 2.24, F71 2.07", "C110": "H113 1.11, H112 1.11, C111 1.53, Al35 2.02, Zn109 2.24"}, "bader_charges_e": {"Al35": 2.57, "F71": -0.86, "Zn109": 0.97, "C110": -0.64, "sum over the atoms from the gas": 0.09}, "gap_eV": {"r²SCAN+rVV10": 4.54, "HSE06-D3(BJ)": 5.41}, "dipole_e_Å": 0.95, "other_bonds_since_the_reactants": "Al17–F54, Al35–C110 and F71–Zn109 formed, and Al35–F54 parted"}, {"state": "the path's start", "is": "a minimum", "energy_eV": -0.5, "lengths_Å": {"C110–Al1": 4.21, "Zn109–F38": 3.57, "Zn109–C110": 1.93, "F38–Al1": 1.93, "F38–Al31": 1.74}}, {"state": "the saddle", "is": "a saddle", "energy_eV": 0.09, "lengths_Å": {"C110–Al1": 2.13, "Zn109–F38": 2.14, "Zn109–C110": 2.19, "F38–Al1": 2.43, "F38–Al31": 1.71}, "angles_deg": {"Zn109–C110–Al1": 96, "F38–Al1–C110": 81, "C110–Zn109–F38": 87, "Al1–F38–Zn109": 89, "Al31–F38–Zn109": 128}, "imaginary_wavenumber_per_cm": 38, "stiff_vibrations_per_cm": [1458, 2938, 3026], "bonded_neighbours_Å": {"Al1": "F51 1.84, F59 1.92, O83 1.90, O92 1.92, C110 2.13", "Al31": "F38 1.71, F42 1.76, O98 1.74, O87 1.74", "F38": "Al31 1.71, Zn109 2.14", "Zn109": "C117 1.94, C110 2.19, F57 2.00, F38 2.14", "C110": "H112 1.10, H113 1.10, C111 1.57, Al1 2.13, Zn109 2.19"}, "bader_charges_e": {"Al1": 2.56, "Al31": 2.6, "F38": -0.9, "Zn109": 1.08, "C110": -0.72}, "gap_eV": {"r²SCAN+rVV10": 3.77, "HSE06-D3(BJ)": 4.59}, "dipole_e_Å": 0.31, "other_bonds_since_the_reactants": "Al30–F51 and F57–Zn109 formed, and Al1–F57 parted"}, {"state": "the path's end", "is": "a minimum", "energy_eV": -0.13, "lengths_Å": {"C110–Al1": 2.01, "Zn109–F38": 2.03, "Zn109–C110": 2.67, "F38–Al1": 3.05, "F38–Al31": 1.69}, "stiff_vibrations_per_cm": [1494, 2951, 3011], "bonded_neighbours_Å": {"Al1": "O83 1.86, O92 1.93, F59 1.89, F51 1.90, C110 2.01", "Al31": "F38 1.69, F42 1.77, O98 1.73, O87 1.74", "F38": "Al31 1.69, Zn109 2.03", "Zn109": "C117 1.92, F57 1.96, F38 2.03", "C110": "H112 1.10, H113 1.10, C111 1.54, Al1 2.01"}, "bader_charges_e": {"Al1": 2.53, "Al31": 2.61, "F38": -0.88, "Zn109": 1.07, "C110": -0.64}, "gap_eV": {"r²SCAN+rVV10": 4.15, "HSE06-D3(BJ)": 4.95}, "dipole_e_Å": 0.33, "other_bonds_since_the_reactants": "Al30–F51 and F57–Zn109 formed, and Al1–F57 parted"}, {"state": "the surface after the step", "is": "a minimum", "lengths_Å": {"C110–Al1": 3.24}, "stiff_vibrations_per_cm": [1453, 2981, 3023], "bonded_neighbours_Å": {"Al1": "F51 1.71, F57 1.94, F59 1.94, O92 1.80, O83 1.81", "Al31": "O87 1.75, O98 1.76, F42 1.76, F57 1.77", "C110": "H112 1.10, H113 1.10, C111 1.54, Al3 1.97"}, "bader_charges_e": {"Al1": 2.62, "Al31": 2.6, "C110": -0.69}, "gap_eV": {"r²SCAN+rVV10": 4.04, "HSE06-D3(BJ)": 4.94}, "band_edges_from_the_vacuum_eV": {"r²SCAN+rVV10": {"highest_filled": -7.16, "lowest_empty": -3.12}, "HSE06-D3(BJ)": {"highest_filled": -7.81, "lowest_empty": -2.87}}, "dipole_e_Å": 0.1, "other_bonds_since_the_reactants": "Al3–C110 and Al31–F57 formed, and Al3–F57 parted"}, {"state": "the leaving gas", "is": "a molecule of ZnC₂H₅F", "lengths_Å": {"Zn109–F38": 1.74}, "bonded_neighbours_Å": {"F38": "Zn109 1.74", "Zn109": "F38 1.74, C117 1.90"}, "bader_charges_e": {"F38": -0.72, "Zn109": 0.99}, "homo_lumo_gap_eV": {"r²SCAN+rVV10": 6.21, "HSE06-D3(BJ)": 6.72}}]}, "structures": {"about": "Positions in Å of the reacting groups and the atoms that hold them, with the vacuum along +z. The minima and saddles are r²SCAN+rVV10's. The slab is periodic in its plane, so two bonded atoms may be printed a cell apart.", "the path's start": "Al1 8.33 4.41 13.25; Al31 11.65 5.18 12.25; F38 10.24 4.70 13.15; F42 11.82 3.49 11.76; F51 8.61 2.95 14.04; F57 8.69 5.95 14.69; F59 6.56 4.74 13.95; O83 7.49 3.70 11.72; O87 11.01 6.38 11.16; O92 8.24 5.96 12.30; O98 13.26 5.41 12.91; Zn109 9.87 4.47 16.70; C110 8.12 4.17 17.44; C111 8.04 3.10 18.53; H112 7.47 3.89 16.60; H113 7.74 5.12 17.82; H114 8.66 3.34 19.39; H115 8.36 2.12 18.15; H116 7.01 2.97 18.90; C117 11.62 4.78 15.91; C118 12.84 4.74 16.83; H119 11.57 5.76 15.40; H120 11.73 4.03 15.12; H121 12.78 5.51 17.61; H122 13.78 4.93 16.29; H123 12.94 3.78 17.33", "the saddle": "Al1 8.18 4.19 13.42; Al31 11.73 5.21 12.20; F38 10.54 4.77 13.35; F42 11.82 3.54 11.68; F51 8.49 2.38 13.54; F57 9.30 6.85 14.89; F59 6.43 4.74 13.99; O83 7.39 3.72 11.76; O87 11.00 6.40 11.15; O92 8.31 5.89 12.53; O98 13.31 5.47 12.87; Zn109 10.43 5.29 15.42; C110 8.60 4.09 15.51; C111 9.54 3.06 16.21; H112 7.63 3.59 15.53; H113 8.38 4.92 16.20; H114 10.39 3.50 16.74; H115 9.96 2.35 15.50; H116 8.99 2.48 16.95; C117 12.15 5.52 16.28; C118 12.10 5.57 17.81; H119 12.61 6.43 15.90; H120 12.79 4.68 15.96; H121 11.51 6.42 18.16; H122 13.10 5.68 18.24; H123 11.66 4.67 18.25", "the path's end": "Al1 8.13 4.12 13.36; Al31 11.79 5.33 12.27; F38 10.87 5.42 13.68; F42 11.70 3.59 11.95; F51 8.39 2.24 13.36; F57 9.25 6.85 15.03; F59 6.47 4.71 14.03; O83 7.33 3.71 11.74; O87 11.02 6.39 11.13; O92 8.36 5.84 12.51; O98 13.43 5.48 12.80; Zn109 10.78 5.81 15.67; C110 8.93 3.94 15.20; C111 10.17 3.06 15.43; H112 8.10 3.41 15.69; H113 8.96 4.86 15.81; H114 10.51 3.08 16.47; H115 11.04 3.31 14.81; H116 9.93 2.02 15.23; C117 12.08 5.71 17.07; C118 11.49 5.44 18.45; H119 12.64 6.65 17.06; H120 12.79 4.93 16.79; H121 10.80 6.22 18.77; H122 12.28 5.38 19.21; H123 10.94 4.49 18.49"}, "notes_on_the_results": {"doubts": ["The path's start lies 0.69 eV above the adsorbed complex. No path up to it was converged, so a higher saddle may lie there.", "By the adsorbed complex, Al17–F54 formed too. The equation doesn't show that, and the energies include it.", "In the adsorbed complex, from which the barrier counts, the gas is bonded to Al35 and F71 and not to the reacting site. In r²SCAN+rVV10 0.69 eV of that value is its move from there to the path's start.", "This path leaves the surface 0.55 eV above its lowest form, so its reaction energy, and any rise to its products, overstate what the exchange has to cost from this start."]}, "run_times": ["search for a molecule's low forms with the learned potential OrbMol-v2, 2 runs (9 to 15 atoms): 17 to 43 s each on 8 vCPUs (AMD EPYC, Intel Xeon).", "search for the step's paths with the learned potential PET-MAD and D3(BJ) (123 atoms): 7,651 s on 16 vCPUs (AMD EPYC).", "r²SCAN+rVV10 relaxation, with the learned potential PET-MAD choosing the steps, 23 runs (108 to 123 atoms): 48 to 309 s each on 16 vCPUs (AMD EPYC, AMD EPYC 9755, Intel Xeon, Intel Xeon 6975P-C).", "r²SCAN+rVV10 single point, with a search for lower electronic states, 26 runs (108 to 123 atoms): 49 to 262 s each on 16 vCPUs (AMD EPYC, AMD EPYC 9755, Intel Xeon).", "r²SCAN+rVV10 relaxation of a molecule in the DFT code, with the learned potential PET-MAD choosing the steps, 3 runs (9 to 15 atoms): 20 to 74 s each on 8 vCPUs (AMD EPYC, Intel Xeon).", "r²SCAN+rVV10 single point of a molecule in the DFT code, with a search for lower electronic states, 5 runs (9 to 15 atoms): 27 to 74 s each on 8 vCPUs (AMD EPYC, AMD EPYC 9755, Intel Xeon).", "r²SCAN+rVV10 search for saddles and their ends in the DFT code, with the learned potential PET-MAD choosing the steps (123 atoms): 1,173 s on 16 vCPUs (AMD EPYC).", "rev-vdW-DF2 single point of a molecule in the DFT code, with a search for lower electronic states, 4 runs (9 to 15 atoms): 27 to 80 s each on 8 vCPUs (AMD EPYC, Intel Xeon).", "RPBE single point of a molecule in the DFT code, with a search for lower electronic states, 4 runs (9 to 15 atoms): 18 to 46 s each on 8 vCPUs (AMD EPYC, Intel Xeon).", "HSE06-D3(BJ) single point of a molecule in the DFT code, with a search for lower electronic states, 2 runs (9 to 15 atoms): 78 to 109 s each on 8 vCPUs (Intel Xeon).", "ωB97M-V single point of a molecule in the DFT code, with a search for lower electronic states, 2 runs (9 to 15 atoms): 191 to 236 s each on 8 vCPUs (Intel Xeon).", "rev-vdW-DF2 single point, with a search for lower electronic states, 6 runs (108 to 123 atoms): 59 to 102 s each on 16 vCPUs (AMD EPYC 9755, Intel Xeon).", "RPBE single point, with a search for lower electronic states, 6 runs (108 to 123 atoms): 20 to 76 s each on 16 vCPUs (AMD EPYC, AMD EPYC 9755, Intel Xeon 6975P-C).", "HSE06-D3(BJ) single point, with a search for lower electronic states (108 atoms): 215 s on 16 vCPUs (Intel Xeon).", "ωB97M-V single point, with a search for lower electronic states (108 atoms): 894 s on 16 vCPUs (Intel Xeon).", "rev-vdW-DF2 single points on 4 structures in the DFT code, with a search for lower electronic states (123 atoms): 431 s on 16 vCPUs (Intel Xeon).", "RPBE single points on 4 structures in the DFT code, with a search for lower electronic states (123 atoms): 167 s on 16 vCPUs (Intel Xeon).", "HSE06-D3(BJ) single points on 4 structures in the DFT code, with a search for lower electronic states (123 atoms): 56 s on one H100.", "ωB97M-V single points on 4 structures in the DFT code, with a search for lower electronic states (123 atoms): 145 s on one H100.", "r²SCAN+rVV10 force constants by finite differences in the DFT code, 6 runs (108 to 123 atoms): 414 to 1,692 s each on 16 vCPUs (AMD EPYC, AMD EPYC 9755, Intel Xeon).", "r²SCAN+rVV10 force constants by finite differences in the DFT code, 2 runs (9 to 15 atoms): 114 to 230 s each on 8 vCPUs (AMD EPYC).", "search for bound states with the learned potential PET-MAD and D3(BJ), 2 runs (123 atoms): 463 to 469 s each on 16 vCPUs (AMD EPYC, AMD EPYC 9755).", "HSE06-D3(BJ) single point, with a search for lower electronic states, 5 runs (108 to 123 atoms): 13 to 17 s each on one H100.", "ωB97M-V single point, with a search for lower electronic states, 5 runs (108 to 123 atoms): 29 to 34 s each on one H100.", "search for low forms with the learned potential PET-MAD and D3(BJ), 5 runs (104 to 114 atoms): 949 to 4,035 s each on 16 vCPUs (AMD EPYC, Intel Xeon).", "search for low forms with the learned potential PET-MAD and D3(BJ) (108 atoms): 3,454 s on 32 vCPUs (AMD EPYC).", "r²SCAN+rVV10 relaxation of a molecule in the DFT code, with the learned potential OrbMol-v2 choosing the steps, 2 runs (9 to 15 atoms): 21 s each on 16 vCPUs (AMD EPYC).", "HSE06-D3(BJ) single point of a molecule in the DFT code, with a search for lower electronic states, 2 runs (9 to 15 atoms): 10 to 13 s each on one H200.", "ωB97M-V single point of a molecule in the DFT code, with a search for lower electronic states, 2 runs (9 to 15 atoms): 15 to 20 s each on one H200."]}